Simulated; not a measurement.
{"step": "CH3CCHCCH* + O* → CH2CCHCCH* + OH*", "face": "Mo(321)", "about": "Part of a network of reactions for the thermal atomic layer deposition of Mo on itself. The slab was cut from the crystal at rev-vdW-DF2's lattice (a = 3.149 Å), and is 8.2 Å thick, with its lowest 45% of atoms held. It has narrow (110) terraces, between close-packed steps. In rev-vdW-DF2's tests of this slab with Cl, CO and an adatom, a finer k-mesh than the energies' moved an energy of adsorption by up to 0.02 eV (0.9%), a wider cell (where the site was the same) by 0.010 eV (0.5%), and more held layers by 0.007 eV (0.4%), where the percentages are of those energies' mean size.", "method": "Plane-wave PAW DFT in our DFT code. rev-vdW-DF2 made the structures and vibrations, from starts that learned potentials proposed, and r²SCAN+rVV10, optB88-vdW and RPBE are single points on those structures. optB88-vdW is close kin to rev-vdW-DF2, so their agreement shows little, and RPBE has no dispersion, so it binds large fragments too weakly. A star marks what is adsorbed. Each fragment is alone in its cell on a clean face, where a film that grows is crowded and rough. Energies are electronic, with no zero-point energy unless they say so. The slab is Mo66, with its lowest 30 atoms held, in a cell of 1.11 nm² by 25 Å, with a dipole correction. Its k-mesh is 2×2 shifted for structures and 3×3 for energies, which are extrapolated from a Gaussian smearing of 0.2 eV. Each energy had a search for lower electronic states. rev-vdW-DF2's also tested for a magnet, and the other methods have spin only where it found one. Wavenumbers are with the slab held still, so by the reduced mass the stretch of a bond to one of its atoms is too low, by up to about half where that atom is much the lighter. Reactants and products are each at their lowest found, and apart, from runs that aren't among those timed here. Atoms count as bonded within 1.22 times the sum of their covalent radii plus 0.1 Å, and hollows of different stacking aren't told apart.", "search": "The learned potential PET-MAD began 18 scans and 40 guesses with the bonds half made, and refined the lowest, which it also tried at 24 other places. Another learned potential climbed from 32 copies of the lowest tops. DFT tried 2 of the lowest paths, and a lower one may exist. Moves between sites and conformers are taken to be faster than the step. One calculator jumped between all these structures, which is the likely cause of any warning on its trajectory's energy.", "known_errors": ["Against 15 barriers of small molecules on Ru, Rh, Ir and NiAl, derived from measurements (three are those of functionals that match molecular beams, one of them RPBE), the mean absolute error was 0.41 eV (46% of the mean size) in rev-vdW-DF2, 0.50 (55%) in r²SCAN+rVV10, 0.35 (39%) in optB88-vdW and 0.16 (18%) in RPBE. On average rev-vdW-DF2 put the 7 from the gas 0.56 eV (77%) too low, the 5 splittings on the surface 0.29 eV (31%) too low and the 3 recombinations 0.28 eV (22%) too high. In rev-vdW-DF2, 29 differences between them of over 0.2 eV (0.87 on average) were 58% off, and 86% had the right sign. So rev-vdW-DF2 missed our pass mark (0.2 eV and 25%, with differences under 50% off and 85% right in sign). RPBE met it. Trends between faces are barely tested. No measured case had a halogen, a precursor or a large ligand, or was on Mo or a silicide.", "A random 162 steps were searched again on PET-MAD alone, about three times as hard and from another seed. In rev-vdW-DF2 its top was over 0.1 eV lower (about 14% of a typical barrier) in 24, and that much higher in 11. Only 10 of the lower ones were converged saddles that lead to the products, and those were at most 0.5 eV lower.", "As a test of the program alone, VASP made r²SCAN+rVV10 single points on the same structures for 1099 steps of smaller fragments without spin. Its barriers differed from our DFT code's by a mean 0.004 eV (0.6% of their mean size), and by at most 0.03."], "outcome": "The top is a saddle that was converged on DFT's forces, with a negative curvature along its mode. DFT relaxations from its two sides gave the structures before and after it. Those could stop at 0.05 eV/Å, so either may be a shelf and no true minimum.", "top_above_the_reactants_eV": {"rev-vdW-DF2": 1.6, "r²SCAN+rVV10": 1.64, "optB88-vdW": 1.69, "RPBE": 1.75, "range": "0.15 eV, 9% of their mean size (0.09 eV without RPBE)"}, "reaction_energy_eV": {"rev-vdW-DF2": 0.57, "r²SCAN+rVV10": 0.58, "optB88-vdW": 0.6, "RPBE": 0.54, "range": "0.06 eV, 10% of their mean size (0.03 eV without RPBE)", "signs": "agree"}, "rates": {"about": "By transition-state theory, at kT/h over the highest in free energy of the top and the two sides, with no tunnelling, diffusion or count of equivalent paths. Where two fragments meet, a constant is per site, and is to be multiplied by both coverages. The adsorbate's atoms vibrate harmonically on a rigid slab, with imaginary modes and those under 50 cm⁻¹ raised to that, which understates the entropy of what is loosely bound.", "°C": [200, 300, 400], "forward": {"rev-vdW-DF2_zero_point_change_to_the_top_eV": -0.12, "rev-vdW-DF2_prefactor_over_the_top_at_300_°C_per_s": "1.7e+12", "log10_rate_constant_per_s": {"rev-vdW-DF2": [-3.5, -0.7, 1.2], "r²SCAN+rVV10": [-4.0, -1.1, 0.9], "optB88-vdW": [-4.5, -1.6, 0.5], "RPBE": [-5.1, -2.1, 0.1], "range": [1.6, 1.4, 1.1], "range_without_RPBE": [1.0, 0.9, 0.7]}}, "backward": {"rev-vdW-DF2_zero_point_change_to_the_top_eV": -0.09, "rev-vdW-DF2_prefactor_over_the_top_at_300_°C_per_s": "2.0e+12", "log10_rate_constant_per_s": {"rev-vdW-DF2": [2.4, 4.1, 5.3], "r²SCAN+rVV10": [2.0, 3.8, 5.0], "optB88-vdW": [1.6, 3.5, 4.8], "RPBE": [0.4, 2.4, 3.9], "range": [2.0, 1.7, 1.4], "range_without_RPBE": [0.8, 0.6, 0.5]}}}, "in_rev-vdW-DF2": {"apart": {"CH3CCHCCH*": "C to 3 Mo; C to 4 Mo; C to 1 Mo; C to 2 Mo", "O*": "O to 3 Mo", "CH2CCHCCH*": "C to 3 Mo; C to 4 Mo; C to 1 Mo (×2); C to 2 Mo", "OH*": "O to 2 Mo"}, "along_the_path": {"before": {"eV_against_the_top_on_the_structures_mesh": -1.55, "parting_C7–H8_Å": 1.1, "forming_H8–O11_Å": 2.74, "bonded": "C to 3 Mo; C to 4 Mo; C to 1 Mo; C to 2 Mo; O to 3 Mo"}, "top": {"eV_against_the_top_on_the_structures_mesh": 0.0, "parting_C7–H8_Å": 1.61, "forming_H8–O11_Å": 1.16, "bonded": "C to 3 Mo; C to 4 Mo; C to 1 Mo (×2); C to 2 Mo; H to 1 Mo; O to 3 Mo"}, "after": {"eV_against_the_top_on_the_structures_mesh": -0.31, "parting_C7–H8_Å": 2.68, "forming_H8–O11_Å": 0.97, "bonded": "C to 3 Mo; C to 4 Mo; C to 1 Mo (×2); C to 2 Mo; O to 3 Mo"}}, "at_the_top": {"bonds_to_the_slab_Å": {"C1–Mo(s)": [2.14, 2.24, 2.29], "C3–Mo(s)": [2.28, 2.29, 2.45, 2.51], "C4–Mo(s)": [2.37], "C6–Mo(s)": [2.06, 2.22], "C7–Mo(s)": [2.3], "H8–Mo(s)": [1.99], "O11–Mo(s)": [2.13, 2.16, 2.18]}, "own_bonds_Å": {"C1–C3": 1.45, "C3–C4": 1.45, "C4–C6": 1.39, "C6–C7": 1.46, "H8–O11": 1.16}, "bader_charge_e": -2.62, "bader_charges_e": {"C1": -0.68, "C3": -0.52, "C4": -0.09, "C6": -0.47, "C7": -0.27, "O11": -1.15}, "work_function_eV": {"clean": 4.45, "with_it": 4.13}, "d_band_centre_of_the_bonded_atoms_when_clean_eV": -0.19, "largest_move_of_a_slab_atom_Å": 0.21, "wavenumbers_cm-1": "1112i 132 230 240 269 308 317 356 385 411 435 461 485 547 588 602 748 793 893 958 980 999 1069 1100 1174 1248 1376 1450 1672 2891 2934 2976 3000", "structure_Å": "C1 0.00 0.00 0.48; H2 -0.31 0.38 1.47; C3 0.37 -1.40 0.43; C4 0.25 -2.22 1.62; H5 -0.04 -1.73 2.57; C6 0.42 -3.60 1.54; C7 0.60 -4.73 2.45; H8 0.86 -6.20 1.85; H9 1.46 -4.65 3.12; H10 -0.30 -5.11 2.95; O11 1.10 -7.04 1.09; Mo(s) -1.11 -0.62 -1.43; Mo(s) -0.05 1.76 -0.74; Mo(s) 1.91 -0.11 -0.69; Mo(s) 0.95 -2.52 -1.47; Mo(s) -1.19 -3.25 0.05; Mo(s) 0.89 -5.08 0.20; Mo(s) -0.08 -7.55 -0.67; Mo(s) 2.95 -7.12 0.02"}}, "run_times": ["a search for a fragment's poses with the learned potential PET-MAD (76 atoms): 472 s on 16 vCPUs (AMD EPYC).", "a search for a step's saddles with the learned potential PET-MAD (77 atoms): 1,232 s on 16 vCPUs (Intel Xeon).", "rev-vdW-DF2 search for a saddle and its ends in our DFT code, with the learned potential PET-MAD choosing the steps (77 atoms): 519 s on 16 vCPUs (AMD EPYC).", "rev-vdW-DF2 relaxation of a slab in our DFT code (66 atoms): 29 s on 16 vCPUs (AMD EPYC).", "rev-vdW-DF2 single point on a slab in our DFT code, with a search for lower electronic states, 3 runs (66 to 77 atoms): 16 to 368 s each on 16 vCPUs (AMD EPYC).", "r²SCAN+rVV10 single point on a slab in our DFT code, with a search for lower electronic states, 2 runs (66 to 77 atoms): 117 to 225 s each on 16 vCPUs (AMD EPYC).", "optB88-vdW single point on a slab in our DFT code, with a search for lower electronic states, 2 runs (66 to 77 atoms): 36 to 126 s each on 16 vCPUs (AMD EPYC).", "RPBE single point on a slab in our DFT code, with a search for lower electronic states, 2 runs (66 to 77 atoms): 34 to 47 s each on 16 vCPUs (AMD EPYC).", "searches for saddles and their ends with a learned potential, and not DFT (77 atoms): 19 s on one shared H100.", "rev-vdW-DF2 force constants of an adsorbate by finite differences in our DFT code, 2 runs (77 atoms): 624 to 1,820 s each on 16 vCPUs (AMD EPYC, Intel Xeon)."]}